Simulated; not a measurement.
{"property": "adsorption energy", "adsorbate": "MoF6", "adsorbate_name": "molybdenum hexafluoride", "adsorbate_formula": "F6Mo", "surface": "bare bixbyite Y₂O₃(111)", "series": ["Adsorption of compounds of Mo on bare bixbyite Y₂O₃(111), changing the ligands", "Adsorption of the compounds MF6 on bare bixbyite Y₂O₃(111), changing the central atom M", "Adsorption of MoF6 on bare oxides, changing the oxide", "Adsorption of MoF6 on bixbyite Y₂O₃(111), changing how the surface is ended"], "definition": "The energy of the slab with one adsorbate, less those of the relaxed clean slab and the free adsorbate, so that a negative one means binding. It has no zero-point, thermal or spin–orbit term.", "method": "Plane-wave PAW DFT, with a dipole correction and Gaussian smearing of 0.01 eV, extrapolated to none. r²SCAN+rVV10 relaxed the slabs at a cutoff of 570 eV with the Γ point. rev-vdW-DF2, RPBE-D3, HSE06-D3 and ωB97M-V are self-consistent single points on those structures, at 510 eV (570 for ωB97M-V). D3 is the dftd3 library's, with zero damping for RPBE and Becke–Johnson damping for HSE06. The free adsorbate is in a box, at Γ. The DFT code's cutoffs are the middle of a smooth edge, and its single points have its search for lower electronic states. The slab's runs have no spin, and that with the adsorbate was tested for a magnetic state.", "slab": "The slab was cut from the bulk crystal, with 3 trilayers, of which the lowest is held. Its back is bare and relaxed. Its cell has 72 O and 48 Y, and one adsorbate on one side, which is 0.52 per nm².", "search": "The learned potential PET-MAD with D3 and another learned potential proposed poses from 240 starts and 48 further moves. DFT took a few steps in 12 trials, and went on to relax 4. The search was for the whole molecule, and didn't look for its reactions, whose products may lie much lower. Starts were put in contact, so a barrier may lie between the gas and a structure here.", "known_errors": "Against 25 measured energies of small molecules on bare MgO, TiO₂ and ZnO, r²SCAN+rVV10 passed our check. It missed them by 0.12 eV on average (20% of their mean), always binding too strongly, and changes between like cases by 0.08 eV (23%). The other methods' errors in the energies were 9% in rev-vdW-DF2, 17% in RPBE-D3, 24% in HSE06-D3 and 19% in ωB97M-V. None of those adsorbates had F or Mo, so this case counts as unchecked. In 76 adsorptions of molecules on silicon and, less often, its oxide and nitride, mostly weak ones, the mean differences from our values corrected to CCSD(T) were 8% (0.05 eV) for r²SCAN+rVV10, 10% for rev-vdW-DF2, 12% for ωB97M-V, 15% for RPBE-D3 and 17% for HSE06-D3. In 70 random cases, two searches that were at least as thorough as this one differed by over 0.05 eV in five (by up to 1.2 eV, or about 50%), and in a sixth only one of them found a minimum with the molecule whole. So a lower structure is missed in a few per cent or more. In 25 cases, 1.3 to 2 times the area moved the energy by 0.02 eV on average (1%), and 0.19 at most. In 27 cases on nine crystalline faces, a slab half as thick again moved it by 0.01 eV on average (1%) and 0.08 at most, but on rutile TiO₂(110) the thickness moved it by up to 0.3 eV (12%).", "adsorption_energy_eV": {"r²SCAN+rVV10": -3.32, "rev-vdW-DF2": -2.84, "RPBE-D3": -2.64, "HSE06-D3": -3.3, "ωB97M-V": -3.33}, "agreement": "The 5 functionals agree on the sign. They span 0.69 eV, or 21% of r²SCAN+rVV10's value.", "lower_product_from_another_start": {"about": "So in r²SCAN+rVV10 the whole adsorbate is at best metastable. The barrier to this wasn't calculated and may be high, and other products may lie lower.", "binding": "It is split into F5Mo (bonded to the surface's O and Y) and F (bonded to the surface's Y). Within the adsorbate 1 Mo–F bond opened. Within the slab 1 Y–O bond opened.", "energy_from_the_same_zero_eV": {"r²SCAN+rVV10": -3.77, "rev-vdW-DF2": -3.37, "RPBE-D3": -3.32, "HSE06-D3": -3.81, "ωB97M-V": -3.88}}, "log10_of_the_desorption_rate_per_s": {"about": "Only an estimate, which takes the binding energy for the barrier. Its prefactor of 1e16 per second is assumed, and could be off by two or three powers of ten. Each 0.1 eV of error in the energy is about another, and r²SCAN+rVV10 mostly binds too strongly, so the true rate is probably higher, and may lie outside the range. A reaction may come first.", "150 °C": {"r²SCAN+rVV10": -24, "range_over_the_functionals": [-24, -15]}, "300 °C": {"r²SCAN+rVV10": -13, "range_over_the_functionals": [-13, -7]}}, "in_r²SCAN+rVV10": {"geometry": {"about": "A bond here is a distance within 0.4 Å of the sum of two covalent radii, or 0.3 Å with H.", "binding": "Its Mo is bonded to 1 O of the surface; 3 of its F are each bonded to 1 Y of the surface.", "bonds_to_the_surface": {"adsorbate Mo (which had bonds to 6 F) to surface O (which had bonds to 3 Y)": {"ang": [1.81], "bond_index_ICOBI": [1.19]}, "adsorbate F (which had bonds to 1 Mo) to surface Y (which had bonds to 5 O)": {"ang": [2.3, 2.4, 2.46], "bond_index_ICOBI": [0.3, 0.21, 0.19]}}, "height_of_its_lowest_F_over_the_outermost_O_ang": 0.9, "its_most_changed_bonds_free_and_adsorbed_ang": {"Mo–F": [[1.829, 2.08], [1.829, 2.023], [1.829, 1.992], [1.829, 1.851]]}, "largest_move_in_the_slab_but_for_H_ang": {"O": 0.4}, "shortest_distance_to_its_periodic_images_ang": 11.6}, "parts_of_the_energy_eV": {"straining_the_slab": 1.52, "straining_the_adsorbate": 3.63, "joining_the_two_in_those_shapes": -8.47}, "rVV10's_term_within_the_whole_eV": -0.37, "bader_charges_e": {"net_on_the_adsorbate's_atoms": -0.66, "at_its_closest_bonds_before_and_after": {"adsorbate Mo (which had bonds to 6 F)": [3.25, 3.12], "surface O (which had bonds to 3 Y)": [-1.46, -1.13], "adsorbate F (which had bonds to 1 Mo)": [-0.54, -0.73], "surface Y (which had bonds to 5 O)": [2.19, 2.23]}}, "dipole_of_the_free_adsorbate_debye": 0.0, "shift_of_the_vacuum_level_on_adsorption_eV": 0.75, "other_relaxed_structures": [{"binding": "Its Mo is bonded to 1 O of the surface; 3 of its F are each bonded to 1 Y of the surface.", "closest_bonds": ["adsorbate Mo (which had bonds to 6 F) to surface O (which had bonds to 3 Y), 1.82 Å", "adsorbate F (which had bonds to 1 Mo) to surface Y (which had bonds to 5 O), 2.37 Å"], "energy_from_the_same_zero_eV": -3.29}], "structure": {"about": "In Å, from the slab's nearest atom, with z along the outward normal.", "cell_ang": [[14.966, 0.0, 0.0], [-7.483, 12.961, 0.0], [0.0, 0.0, 29.0]], "adsorbate": ["Mo 0.29 -0.61 1.69", "F -0.97 -2.05 1.03", "F 2.20 0.07 1.19", "F 0.37 1.15 2.26", "F -1.22 -0.49 2.71", "F 1.21 -1.19 3.18", "F 1.31 -2.15 0.94"], "nearest_atoms_of_the_slab": ["O 0.00 0.00 0.00", "Y 2.07 0.94 -0.93", "Y 0.14 -2.20 -1.15", "O 2.23 -1.33 -1.45", "O -1.90 -1.52 -1.71", "O 0.02 -4.31 -1.39", "O 1.83 3.09 -0.46", "Y -3.91 -2.19 -0.78", "O -3.70 -0.17 0.03", "Y 4.13 -2.55 -1.17", "O -1.63 2.74 -0.32", "Y -2.08 0.72 -1.07", "O 4.00 1.60 -1.59"]}}, "orbital_levels_from_the_vacuum_eV": {"about": "A thin slab's edges differ from a thick crystal's, and may be those of either face. An empty level within 1.2 eV of the vacuum is left out.", "r²SCAN+rVV10": {"clean_slab_over_the_whole_zone": {"highest_filled": -5.7, "lowest_empty": -2.19}, "free_adsorbate": {"highest_filled": -11.13, "lowest_empty": -6.26}, "with_the_adsorbate_on_the_mesh": {"highest_filled": -6.45, "lowest_empty": -5.37, "shares_of_those_on_the_adsorbate": [0.0, 0.85]}}, "HSE06": {"clean_slab_over_the_whole_zone": {"highest_filled": -6.37, "lowest_empty": -1.99}, "free_adsorbate": {"highest_filled": -12.32, "lowest_empty": -6.09}, "with_the_adsorbate_on_the_mesh": {"highest_filled": -7.13, "lowest_empty": -5.16, "shares_of_those_on_the_adsorbate": [0.0, 0.85]}}}, "runs_below": "They are those on the slab with its adsorbate, and any that ran out of memory. The references' had like inputs, and are left out with their warnings. The first steps were stopped after six on purpose, which the DFT code can call a failure.", "run_times": ["relaxations with a learned potential, and not DFT (127 atoms): 54 s on one shared H100.", "search for poses with the learned potential PET-MAD-S 1.6.0 and D3 (127 atoms): 1,098 s on 16 vCPUs (AMD EPYC).", "r²SCAN+rVV10 first steps from several poses in the DFT code, 4 runs (127 atoms): 248 to 1,233 s each on 8 vCPUs (AMD EPYC, Intel Xeon).", "r²SCAN+rVV10 relaxation, 2 runs (127 atoms): 257 to 360 s each on 8 vCPUs (Intel Xeon).", "r²SCAN+rVV10 single point, 3 runs (127 atoms): 181 to 269 s each on 16 vCPUs (Intel Xeon).", "rev-vdW-DF2 and RPBE single points, 2 runs (127 atoms): 61 to 141 s each on 8 vCPUs (AMD EPYC, Intel Xeon).", "HSE06 single point, 2 runs (127 atoms): 950 to 1,850 s each on 8 vCPUs (AMD EPYC, Intel Xeon).", "run in the DFT code that needed more memory, 2 runs: 2,023 to 2,054 s each on 8 vCPUs (Intel Xeon).", "ωB97M-V single point, 2 runs (127 atoms): 1,144 to 2,209 s each on 16 vCPUs (AMD EPYC, Intel Xeon)."]}